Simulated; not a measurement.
{"formula": "Zr2GaGe3", "space_group": "Amm2", "property": "optical response and colour of a metal", "method": {"name": "r²SCAN", "program": "dft", "known_error": "In our tests on 21 metals, its reflectance near 633 nm missed the measured one by 4 percentage points in the median, but by 19 to 28 in copper, TiN and AuAl₂, and in an earlier test by 38 in VN."}, "notes": ["The spectrum is that of independent particles, without local fields or spin–orbit coupling. The free electrons' damping isn't calculated, but taken as 0.1 eV. The transitions between bands are smeared by 0.1 eV, and their lifetimes, which would smooth peaks and dips, are left out.", "A reflectance is a flat surface's at normal incidence, and the colour is that of its mirror reflection in daylight. They and ε are means over polarisations. The film is free-standing and has that mean ε, and the sunlight is AM1.5G. The sphere is far smaller than the wavelength, and a value for a range is a mean over photon energy.", "The lowest plasmon is taken as the first energy at which ε₁ rises through zero with an ε₂ under 2, or under 5 if that zero is sharp. The strongest peak of energy loss can lie far higher. Over 8 eV ε₁ often grazes zero, so the plasmon can be many eV wide, and another zero could have counted. Its energy hasn't been tested against measurement."], "values": {"unscreened_plasma_energy_of_free_electrons_eV": 3.89, "least_unscreened_plasma_energy_over_polarisations_eV": 2.91, "polarisation_of_plasmon_and_onset": "along b", "lowest_plasmon_eV": 17.51, "interband_onset_eV": null, "reflectance_percent": {"450 nm": 54, "550 nm": 55, "633 nm": 52, "650 nm": 52}, "permittivity_at_633_nm": {"ε1": 12, "ε2": 24}, "interband_ε2": {"0.5 eV": 43, "0.75 eV": 31, "1 eV": 23, "1.25 eV": 23, "1.5 eV": 27, "2 eV": 25, "3 eV": 23, "5 eV": 13}, "colour_CIELAB": {"L*": 78, "a*": 0, "b*": 0, "C*": 0}, "sunlight_absorbed_by_an_opaque_piece_percent": 45, "daylight_through_a_10_nm_film_percent": 17, "width_of_hyperbolic_range_eV": 0.0, "absorption_of_a_small_sphere_in_water_um2_per_um3": {"400 to 700 nm": 9.4, "700 to 1350 nm": 4.5}, "mean_interband_ε2_from_800_to_2500_nm": 28}, "structure": {"cell": {"a": 3.78, "b": 3.82, "c": 15.059}, "sites": [["Zr", "2a", 0, 0, 0], ["Zr", "2b", 0.5, 0, 0.2042], ["Ga", "2a", 0, 0, 0.3519], ["Ge", "2a", 0, 0, 0.6625], ["Ge", "2b", 0.5, 0, 0.5407], ["Ge", "2b", 0.5, 0, 0.8523]], "relaxed_in": "r²SCAN", "starting_structure": "a guess, made by putting other elements into another crystal's structure, and relaxing or resizing it with learned potentials"}, "ground_state": {"method": "r²SCAN", "program": "dft", "energy_above_hull_meV_per_atom": 0, "magnetic_order": "none"}, "notes_on_the_results": {"notes": ["The free electrons' plasma energy is 3.89 eV (3.5 along a, 4.9 along b and 2.9 along c). The plasmon is given for light polarised along b, where the crystal conducts best. That polarisation's ε₁ first rises through zero at 1.11 eV, but with an ε₂ of 17 that is too damped to count as a plasmon. The lowest zero that is sharp, or has little loss, is the plasmon at 17.51 eV.", "For light polarised along b, the ε₂ of the transitions between bands is already over 1 at 0.3 eV, the lowest energy that is looked at, so no onset is given. A clear window, in which it stays under 1 just above the plasmon, is looked for only where the plasmon lies under 5 eV.", "At 633 nm, depending on the polarisation, it reflects 53% along a, 51% along b and 53% along c, a contrast of 2 points.", "The absorption of a small sphere of it in water has no strong, clear peak between 0.5 and 5 eV, but rises to 40 μm² per μm³ by 5 eV. The sphere's plasmon needs ε₁ near −3.5 and a small ε₂.", "From 0.42 eV to 1.10 eV, ε₁ is negative for one polarisation and positive for another, and that is the widest of several such stretches. But to count as hyperbolic it has to be larger in size than ε₂ in both, and no such range is 0.05 eV wide. Within that stretch it comes nearest at 0.72 eV, where ε is −11 + 37i along a, −32 + 35i along b and 20 + 35i along c."]}, "run_times": {"this_property": ["r²SCAN single point with independent-particle optics (6 atoms, 512 k-points, 43 empty bands, k·p interpolation between the k-points): 21 min on 4 vCPUs (AMD EPYC)."]}}